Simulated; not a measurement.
{"formula": "NaY(PO4)F", "space_group": "C2/m", "property": "point defect", "of": {"defect": "Cr on Y's site"}, "method": {"name": "HSE06 supercell at one k-point, with the atoms held where r²SCAN left them after a search in PBEsol, and corrected for its size", "program": "VASP 6.6.1, with our DFT code for the band gap and the permittivities, and pydefect 0.10.1 for the correction", "known_error": "Twelve levels of V to Ni in five semiconductors, none an oxide or halide, lay 0.2 eV too near the valence band on average and up to 0.75."}, "notes": ["Charges from +3 to −3 were calculated, in a supercell of 64 atoms whose images lie 9.5 Å apart. There, at one mean-value k-point, away from Γ, VASP relaxed 46 defect structures with PBEsol, and then, with r²SCAN, the best at each charge that the defect held. A relaxation stops, often at its first step in the second functional, once it is predicted to gain under 4 meV more in the first or 8 meV in the second, and that gain is counted. One that runs out of steps may have up to 50 meV left. The size correction (after Kumagai and Oba) uses a static permittivity of 8.4 to 12.1 by axis.", "Only the nearest neighbours are listed, so longer bonds may be left out.", "The remaining notes are on the crystal's structure and ground state.", "The gap in r²SCAN is typically 20 to 30% too narrow, by our tests."], "caution": "Some of these results are doubtful; see the notes after them.", "structure": {"cell": {"a": 8.916, "b": 6.936, "c": 6.472, "beta": 105.99}, "sites": [["Na", "4g", 0, 0.205, 0], ["Y", "4i", 0.2172, 0, 0.6175], ["P", "4i", 0.346, 0, 0.2233], ["O", "4i", 0.2411, 0, 0.992], ["O", "4i", 0.4821, 0, 0.7744], ["O", "8j", 0.1938, 0.3243, 0.6544], ["F", "4i", 0.0192, 0, 0.3096]], "relaxed_in": "r²SCAN", "starting_structure": "a calculated one from the Materials Project"}, "values": {"host_band_gap_eV": 7.52, "stable_charges": [1, 0, -1, -2, -3], "further_charges_may_be_stable": true, "transition_levels": [{"charges": "+1/0", "above_valence_band_eV": 0.55, "below_conduction_band_eV": 6.97}, {"charges": "0/-1", "above_valence_band_eV": 3.58, "below_conduction_band_eV": 3.94}, {"charges": "-1/-2", "above_valence_band_eV": 6.87, "below_conduction_band_eV": 0.65}, {"charges": "-2/-3", "above_valence_band_eV": 7.11, "below_conduction_band_eV": 0.41}]}, "ground_state": {"method": "r²SCAN", "program": "our DFT code", "energy_above_hull_meV_per_atom": 2, "magnetic_order": "none"}, "notes_on_the_results": {"notes": ["VASP then ran HSE06 on seven of the defect's structures and on the perfect cell, with the atoms held. Those are the states that were stable in r²SCAN or might become so, with any other spin that lay lowest in PBEsol but that neither of the two could hold, and the hybrid hasn't tested any other charge. The valence-band top is the perfect cell's highest level, moved by r²SCAN's step from its k-point to the true top, and the gap of 7.5 eV is HSE06's by our DFT code.", "As the Fermi level rises through the gap, the defect's charge goes from +1 to 0, then −1, then −2, then −3. (+1/0) lies 0.55 eV above the valence-band top and 6.97 eV below the conduction-band bottom. (0/−1) lies 3.58 eV above the valence-band top and 3.94 eV below the conduction-band bottom. (−1/−2) lies 6.87 eV above the valence-band top and 0.65 eV below the conduction-band bottom. (−2/−3) lies 7.11 eV above the valence-band top and 0.41 eV below the conduction-band bottom.", "Counting from the valence-band top, the study from r²SCAN's energies, in the same gap, has (+1/0) at 1.15 eV; (0/−1) at 3.97 eV; (−1/−2) at 6.77 eV; (−2/−3) at 6.85 eV.", "At a charge of +1, with two unpaired electrons and 89% of the atoms' spin on one Cr, it has 4 O at 1.87 to 1.93 Å and 1 F at 1.92 Å, where Y had 2 F at 2.28 Å and 6 O at 2.28 to 2.45 Å (of which 2 O are now 3.02 to 3.14 Å away and 1 F is now 3.03 Å away), and lies 0.5 Å off the site. At a charge of 0, with three unpaired electrons and 98% of the atoms' spin on one Cr, it has 4 O at 1.92 to 2.05 Å and 1 F at 1.94 Å, where Y had 2 F at 2.28 Å and 6 O at 2.28 to 2.45 Å (of which 2 O are now 2.98 to 3.06 Å away and 1 F is now 2.92 Å away), and lies 0.5 Å off the site. At a charge of −1, with four unpaired electrons and 98% of the atoms' spin on one Cr, it has 1 F at 2.02 Å and 4 O at 2.11 to 2.30 Å, where Y had 2 F at 2.28 Å and 6 O at 2.28 to 2.45 Å (of which 2 O are now 2.83 to 2.87 Å away and 1 F is now 2.70 Å away), and lies 0.3 Å off the site. At a charge of −2, with five unpaired electrons and 97% of the atoms' spin on one Cr, it has 6 O at 2.27 to 2.67 Å and 2 F at 2.35 to 2.41 Å, where Y had 2 F at 2.28 Å and 6 O at 2.28 to 2.45 Å. At a charge of −3, with four unpaired electrons and 95% of the atoms' spin on one Cr, it has 1 O at 1.83 Å and 2 F at 2.01 to 2.07 Å, where Y had 2 F at 2.28 Å and 6 O at 2.28 to 2.45 Å (of which 5 O are now 2.61 to 3.67 Å away), and lies 1.4 Å off the site, and one Na atom has moved 1.7 Å towards the defect's site.", "At a charge of +2, HSE06 leaves a force of 1.4 eV/Å, net of any in the perfect cell, on an atom of a localised state that misses being stable by 0.14 eV, so that state might gain up to some tenths of an eV by relaxing.", "At a charge of +3 at least one starting structure didn't settle, or rearranged the whole cell, and is left out. Where Cr has a partly filled d or f shell, its levels are less sure, since its structures and spins come from semilocal functionals, and a hybrid too can misplace such a shell. At a charge of +3 a state with four unpaired electrons lay lowest in PBEsol, but had some of its charge in a band. So the one that was kept, with no unpaired electrons, may be an excited state, and that charge more stable than it seems.", "These further numbers aren't settled. A state at a charge of +3 isn't counted, since a carrier is held only weakly or loosely, and a distortion that wasn't calculated might trap it. If it is counted, then by HSE06's own states, at +3, +2, +1, 0, −1, −2 and −3, the uncounted state at a charge of +3 misses being stable by 0.43 eV. The energy of so spread a hole depends on the cell. At its one k-point, the perfect crystal's highest filled level lies 0.05 eV below the valence-band top, and the hole gains up to 0.17 eV by exchange with itself.", "In the study in r²SCAN, the last hole at a charge of +1 is bound hardly more deeply, if at all, than one that traps itself in the perfect crystal, which gains 1.09 eV with its self-interaction avoided. So it may belong or pass to the host, and that charge may not be stable. HSE06 often makes so wide a gap too narrow, by a few tenths of an eV or, in the widest, by over 2 eV, so levels may lie further from one edge or both than is given, and one just inside the true gap may be missed."]}, "run_times": {"this_property": ["Our DFT code, r²SCAN single point (16 atoms, 48 k-points): 9 s on 4 vCPUs (Intel Xeon).", "Our DFT code, HSE06 single point with band energies (16 atoms, 30 k-points, bands at 2 k-points): 37 s on 16 vCPUs (Intel Xeon).", "Our DFT code, r²SCAN single point with band energies (16 atoms, 100 k-points, bands at 4 k-points): 13 s on 4 vCPUs (Intel Xeon).", "Our DFT code, r²SCAN DFPT Γ-point phonons, permittivity and Born charges with their ground state (16 atoms, 48 k-points, further k-points of its own for the field's response): 28 s on 16 vCPUs (AMD EPYC).", "pydefect, finite-size charge corrections, 53 runs: 1 to 3 s each on 4 vCPUs, summing to 1.9 min.", "Its runs, timed or not, include those on the perfect crystal, and the semilocal search for the defect's structures."]}}